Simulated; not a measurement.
{"formula": "WNi12Al3", "space_group": "P4/mmm", "property": "orbital make-up of the electronic states", "method": {"name": "r²SCAN, with Löwdin's projections of the states", "program": "our DFT code", "known_error": "In our tests on 61 crystals, our DFT code and VASP agreed within 0.05 eV on a centre and 1 point on a share nine times in ten, but another choice of orbitals often changes a share by 10 to 60% of itself, and typically moves a centre by 0.1 eV, or by 0.3 for an early metal's d and 0.7 for a metal's p."}, "notes": ["Our DFT code projects the states on free atoms' orbitals, made orthogonal by Löwdin's method, and our own script averages over energy, so counts and shares are approximate.", "A shell's centre is the mean energy of the middle 80% of its filled states, over all its element's atoms, and its marks are the means around their 10% and 90% points. Its count includes its share of the bonds, so a formally empty shell has one too.", "Energies are from the Fermi level, and states are counted down to −12 eV, or −17 for W 5d and Al 3p. A shell may have gaps between its marks, so its centre is a mean and needn't be a level. Weight in a distant band can pull a mark far out, and the centre too.", "Densities of states are of both spins, and are converged to about 5%, except beside narrow peaks and in dips. Those at the Fermi level are averaged over about 0.1 eV, so beside a steep edge they take in its tail.", "The rest of the states lies in shells that aren't named, such as most elements' outer s, or in no orbital, as between the atoms. Most metals' empty p shells aren't projected on, so their neighbours' counts and shares take in part of that weight.", "These states are calculated without spin–orbit coupling, which would split W 5d."], "caution": "The crystal's structure or ground state is in some doubt; see the notes after the results.", "structure": {"cell": {"a": 3.552, "c": 14.101}, "sites": [["W", "1a", 0, 0, 0], ["Ni", "1c", 0.5, 0.5, 0], ["Ni", "1d", 0.5, 0.5, 0.5], ["Ni", "2h", 0.5, 0.5, 0.2509], ["Ni", "4i", 0, 0.5, 0.1254], ["Ni", "4i", 0, 0.5, 0.3769], ["Al", "1b", 0, 0, 0.5], ["Al", "2g", 0, 0, 0.2564]], "relaxed_in": "r²SCAN", "starting_structure": "a calculated one from the Alexandria database"}, "values": {"filled_shells": {"W 5d": {"electrons_per_atom": 5.0, "centre_eV": -4.19, "lower_mark_eV": -6.0, "upper_mark_eV": -1.6}, "Ni 3d": {"electrons_per_atom": 8.9, "centre_eV": -2.21, "lower_mark_eV": -4.1, "upper_mark_eV": -0.8}, "Al 3p": {"electrons_per_atom": 2.4, "centre_eV": -4.37, "lower_mark_eV": -7.4, "upper_mark_eV": -1.8}}, "states_at_the_fermi_level_per_eV_per_atom": 0.35, "mean_states_per_eV_per_atom_in_ranges_from_the_fermi_level": {"−1.5 to 0 eV": 1.57, "−0.3 to 0 eV": 0.44, "0 to 0.3 eV": 0.49, "0 to 1.5 eV": 0.59}, "shares_at_the_fermi_level_percent": {"Ni 3d": 81, "W 5d": 8, "Al 3p": 5, "the rest": 6}, "states_at_the_fermi_level_per_eV_per_atom_of_its_element": {"W 5d": 0.43, "Ni 3d": 0.38, "Al 3p": 0.099}}, "ground_state": {"method": "r²SCAN", "program": "our DFT code", "energy_above_hull_meV_per_atom": 1, "magnetic_order": "ferromagnetic", "kind_of_order_is_decided_in_this_method": false}, "notes_on_the_results": {"notes": ["Within 1.5 eV of the Fermi level the density of states, per eV and atom and averaged over about 0.1 eV, is highest (2.56) at −1.30 eV. Within 1.5 eV of the Fermi level it is lowest (0.32) at the upper end of that range.", "The remaining notes are on the crystal's structure and ground state.", "The magnetic order is undecided, since the lowest states are too close to rank with confidence. DFT often gives a metal weak moments that the real one lacks, so this one's may not be real."]}, "run_times": {"this_property": ["Our DFT code, r²SCAN single point with density of states (16 atoms, 300 k-points, 1,805-point k-mesh for the density of states, spin-polarised): 77 s on 16 vCPUs (AMD EPYC)."]}}